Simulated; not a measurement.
{"formula": "Cr1.5Ta1.5B4", "space_group": "Immm", "property": "random alloy", "of": {"alloy": "(Cr1-xTax)3B4", "x": 0.5}, "method": {"name": "r²SCAN on a special quasirandom cell of 56 atoms, at 0 K and without the entropy of mixing", "program": "The DFT code, and icet 4.0 for the arrangement", "known_error": "We have no test on such alloys, and in our tests on eight alloys of two metals, the mixing energy missed the measured or fitted one by 17 meV per atom on average, and by 48 in Cu–Au."}, "notes": ["In our tests on metals, r²SCAN made strong magnets' moments 14% too large on average, and gave moments to many that have no magnetic order, which can also shift a mixing energy.", "The distances are means over each shared site's 7 or 12 nearest atoms.", "Cr is spread evenly over 2 kinds of site, though real atoms may prefer one.", "The formation energy is relative to bcc Ta, antiferromagnetic bcc Cr and α-rhombohedral B.", "r²SCAN puts the magnetic metals Cr, Fe and Co too low in energy beside many of their compounds, so one that has been made can seem unstable, most of all where that element is among its competing phases. In our tests, the formation energies of CoSb, Co₂P, Zr₂Co, HfCo₂, FeGe, FeSi and Cr₃Si lay about 0.1 to 0.2 eV per atom above measured ones, but those of Pt's alloys with Cr or Fe (CrPt₃, FePt, FePt₃ and Fe₃Pt) lay about as far below."], "values": {"mixing_energy_meV_per_atom": 60.9, "interaction_parameter_eV_per_shared_site": 0.568, "formation_energy_eV_per_atom": -0.543, "net_spin_moment_μB_per_atom": null, "mean_sizes_of_spin_moments_in_atomic_spheres_μB": {"Cr": 1.73}, "density_g_per_cm3": 9.89, "volume_Å3_per_atom": 9.42, "volume_above_vegards_law_percent": 2.3, "mean_nearest_neighbour_distances_Å": {"Cr–B": 2.34, "Ta–B": 2.38}}, "structure": {"cell": {"a": 3.031, "b": 3.214, "c": 13.538}, "sites": [[{"Cr": 0.5, "Ta": 0.5}, "2a", 0, 0, 0], [{"Cr": 0.5, "Ta": 0.5}, "4j", 0.5, 0, 0.1854], ["B", "4i", 0, 0, 0.4349], ["B", "4j", 0.5, 0, 0.3643]], "relaxed_in": "r²SCAN", "starting_structure": "one between the relaxed Cr3B4 and Ta3B4, both begun in the structure of Cr3B4, which is a measured one from the Crystallography Open Database"}, "ground_state": {"method": "r²SCAN", "program": "dft", "energy_above_hull_meV_per_atom": 84}, "notes_on_the_results": {"notes": ["Among measured and predicted phases the hull is of CrB (I4_1/amd), Ta3B4 (Immm) and Ta5B12 (R-3m), and lies 23 meV per atom below the end members in this structure, from which the mixing energy is taken.", "The mixing energy takes the end members on the cell's own k-points, and would be 60.8 meV per atom with them on their usual meshes. In our tests on small cells of metals, the k-points left errors of up to 4 meV per atom in the mixing energy.", "The cell's spins were started in the antiferromagnetic order that was found for Cr3B4. No other start was tried, so a lower state may exist, and a real alloy's spins may be disordered. The mixing energy is taken from each end member's own lowest state, which for Ta3B4 has no moments.", "The structure is the supercell's average, in Cr3B4's symmetry, and the atoms lie up to 0.10 Å from its sites. A learned potential took the relaxation's first steps, and DFT finished it.", "The cell's net moment of 0.02 μB per atom doesn't count as a value, since it may depend on this one arrangement, and on how its spins were started."]}, "run_times": {"this_property": ["r²SCAN single point, 10 runs (7 atoms): from 6 s (800 k-points, light settings) to 17 s (675 k-points, spin-polarised, light settings) on 4 vCPUs (AMD EPYC), summing to 97 s.", "r²SCAN single point, 17 runs (spin-polarised): from 6 s (7 atoms, 1,600 k-points) to 12 s (14 atoms, 756 k-points) on 16 vCPUs (AMD EPYC), summing to 2.4 min.", "r²SCAN relaxation, 6 runs (spin-polarised): from 8 s (7 atoms, 675 k-points, 6 steps) to 29 s (14 atoms, 288 k-points, 9 steps) on 16 vCPUs (AMD EPYC), summing to 98 s.", "r²SCAN single point, 2 runs (7 atoms, 800 k-points, spin-polarised, light settings): 33 to 56 s each on 4 vCPUs (AMD EPYC).", "r²SCAN single point, 3 runs (14 atoms, 400 k-points, spin-polarised, light settings): 20 to 82 s each on 16 vCPUs (AMD EPYC), summing to 2.7 min.", "r²SCAN relaxation (7 atoms, 576 k-points, spin-polarised, 11 steps): 2.5 min on 16 vCPUs (AMD EPYC).", "r²SCAN single point with band energies (14 atoms, 756 k-points, bands at 477 k-points, spin-polarised): 20 s on 16 vCPUs (AMD EPYC).", "The learned potential PET-MAD, first guess at the structure, which DFT may not use (7 atoms): 13 s on 4 vCPUs (AMD EPYC).", "r²SCAN single point, 6 runs (7 atoms): from 8 s (144 k-points, spin-polarised) to 45 s (1,440 k-points) on 4 vCPUs (Intel Xeon), summing to 1.8 min.", "r²SCAN single point, 2 runs (spin-polarised): 21 s (14 atoms, 720 k-points) and 2.4 min (56 atoms, 180 k-points) on 16 vCPUs (AMD EPYC).", "r²SCAN relaxation (7 atoms, 512 k-points, 7 steps): 16 s on 4 vCPUs (Intel Xeon).", "r²SCAN relaxation, 2 runs: 7 s (7 atoms, 1,296 k-points, 4 steps) and 2.6 min (56 atoms, 80 k-points, spin-polarised, 5 steps) on 16 vCPUs (AMD EPYC).", "r²SCAN single point with band energies (7 atoms, 640 k-points, bands at 512 k-points): 6 s on 16 vCPUs (AMD EPYC).", "The learned potential PET-OMat, relaxations of the shaken end members, with the choice of their supercell (56 atoms): 26 s on 4 vCPUs (AMD EPYC).", "icet and the learned potential PET-OMat, search for a special quasirandom structure, and its relaxation to start DFT from (56 atoms): 51 s on 4 vCPUs (AMD EPYC).", "Together these used 4.5 vCPU-hours.", "Its runs, timed or not, include those on its pure end members."]}}